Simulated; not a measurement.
{"formula": "NbMoO4", "space_group": "Cmmm", "property": "orbital make-up of the electronic states", "method": {"name": "r²SCAN+U (U = 2.7 eV on Mo), with Löwdin's projections of the states", "program": "our DFT code", "known_error": "In our tests on eleven compounds of Cr to Ni, VASP's U, which acts on other orbitals than our DFT code's, gave the d states 1 to 9 points more of the valence edge, in one made the lowest empty state another band's, and moved the d states' centre up by up to 0.4 eV and the anion's p down by up to 0.6 in the five where those were compared, while another choice of orbitals often changes a share by 10 to 60% of itself."}, "notes": ["Our DFT code projects the states on free atoms' orbitals, made orthogonal by Löwdin's method, and our own script averages over energy, so counts and shares are approximate.", "A shell's centre is the mean energy of the middle 80% of its filled states, over all its element's atoms, and its marks are the means around their 10% and 90% points. Its count includes its share of the bonds, so a formally empty shell has one too.", "What a shell has below the lowest energy that is counted, as in the 2s bands of N, O and F, is left out, so its count can be short.", "Energies are from the valence-band top, and states are counted down to −12 eV. A shell may have gaps between its marks, so its centre is a mean and needn't be a level. Weight in a distant band can pull a mark far out, and the centre too.", "The U lowers the filled states of the shell that it acts on and raises the empty ones, so these figures depend on its size.", "The shares of the highest filled and the lowest empty state are means over any states that are degenerate with them. Those within 0.3 eV can differ, since a flatter band nearby can outweigh that state.", "The rest of the states lies in shells that aren't named, such as most elements' outer s, or in no orbital, as between the atoms. Most metals' empty p shells aren't projected on, so their neighbours' counts and shares take in part of that weight.", "The remaining notes are on the crystal's structure and ground state.", "The gap in r²SCAN+U may be too narrow, but a U on Mo or W can also open a gap in a crystal that is really a metal.", "r²SCAN+U can choose the wrong magnetic order, or give one to a crystal that really has none."], "caution": "The crystal's structure or ground state is in some doubt; see the notes after the results.", "structure": {"cell": {"a": 6.738, "b": 6.817, "c": 3.126}, "sites": [["Nb", "2a", 0, 0, 0], ["Mo", "2c", 0.5, 0, 0.5], ["O", "4g", 0.2902, 0, 0], ["O", "4j", 0, 0.187, 0.5]], "relaxed_in": "r²SCAN+U (U = 2.7 eV on Mo)", "starting_structure": "a calculated one from the Materials Project"}, "values": {"filled_shells": {"Nb 4d": {"electrons_per_atom": 2.5, "centre_eV": -5.53, "lower_mark_eV": -6.8, "upper_mark_eV": -2.4}, "Mo 4d": {"electrons_per_atom": 4.0, "centre_eV": -2.87, "lower_mark_eV": -6.3, "upper_mark_eV": -0.3}, "O 2p": {"electrons_per_atom": 4.9, "centre_eV": -4.25, "lower_mark_eV": -6.5, "upper_mark_eV": -2.2}}, "shares_within_0.3_eV_of_the_valence_band_top_percent": {"Mo 4d": 56, "O 2p": 40, "Nb 4d": 2, "the rest": 2}, "shares_within_0.3_eV_of_the_conduction_band_bottom_percent": {"Nb 4d": 70, "O 2p": 13, "Mo 4d": 10, "the rest": 8}, "shares_of_the_highest_filled_state_percent": {"Mo 4d": 53, "O 2p": 45, "the rest": 1}, "shares_of_the_lowest_empty_state_percent": {"Nb 4d": 70, "Mo 4d": 14, "O 2p": 7, "the rest": 9}}, "ground_state": {"method": "r²SCAN+U", "program": "our DFT code", "energy_above_hull_meV_per_atom": 13, "magnetic_order": "antiferromagnetic"}, "notes_on_the_results": {"notes": ["The remaining notes are on the crystal's structure and ground state.", "The crystal lies 13 meV per atom above another structure of this formula, one from our own calculations in space group I4_1md.", "A U works against bonds between atoms of Mo or W, and favours moments in their place: in our tests with r²SCAN, it removed the pairs of MoO₂'s measured structure, and took the real La₂Mo₂O₇ from 9 to 67 meV per atom above the hull. Here such atoms have moments and lie near enough to bond, so those moments, the structure and any gap may be false, and the crystal may seem more stable than it is."]}, "run_times": {"this_property": ["Our DFT code, r²SCAN+U single point with density of states (12 atoms, 180 k-points, 1,296-point k-mesh for the density of states, spin-polarised): 27 s on 16 vCPUs (Intel Xeon)."]}}